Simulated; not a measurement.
{"formula": "Sc2Mn3Ru", "space_group": "C2/m", "property": "surface energy and work function", "of": {"face": "(1 1 0)", "terminations": ["Mn, with Sc at 0.54 Å beneath it as cut", "Sc, with Mn2Ru at 1.58 Å beneath it as cut"]}, "method": {"name": "r²SCAN on a slab", "program": "dft", "known_error": "In our r²SCAN tests on four faces of Fe and Ni, work functions were 0.25 to 1.0 eV too low, and Fe's mean surface energy matched measurement; other magnets' are untested."}, "notes": ["The slab was started in the crystal's magnetic order, and no other was tried at the face.", "The surface stress is rough: in our test on one face of a metal, it went from 0.8 to 1.9 N/m with the mesh and the thickness.", "The moments are sizes, for each element's outermost atoms, however deep those lie. Each is within a sphere whose radius is about 0.4 of its atom's shortest bond, so a change in that bond at the face changes the value by that alone.", "The cut breaks 30.3 Sc–Mn (2.99 to 3.11 Å), 13.0 Sc–Sc (3.09 to 3.27 Å), 8.7 Mn–Mn (2.52 to 2.64 Å), 8.7 Sc–Ru (3.06 Å) and 4.3 Mn–Ru (2.62 Å) bonds per nm², for the two new faces together.", "The slab's two sides differ, so its energy and stress are their means, and any pair of numbers is in the order of the terminations.", "The slab is bare and stoichiometric. A learned potential (PET-OMat) chose its cut and starting positions, from which r²SCAN relaxed it, with its middle held. A reconstruction may have been missed, and no other thickness was tried.", "The remaining notes are on the crystal's structure and ground state.", "r²SCAN can give a metal moments that are too large, or that the real one lacks, and can choose the wrong order.", "r²SCAN's large moments on Mn made several metals' volumes over 5% too large in our tests."], "values": {"mean_surface_energy_J_per_m2": 1.89, "work_function_eV": [3.45, 2.7], "mean_tensile_surface_stress_averaged_over_directions_N_per_m": 0.7, "outer_atoms_move_out_from_slab_middle_A": [{"Mn": 0.01}, {"Sc": -0.21}], "moment_within_spheres_of_topmost_atoms_μB": [{"Mn": 4.05}, {"Mn": 3.54}], "their_moment_within_spheres_in_the_crystal_μB": [{"Mn": 3.24}, {"Mn": 3.33}]}, "structure": {"cell": {"a": 8.57, "b": 5.281, "c": 5.224, "beta": 124.06}, "sites": [["Sc", "4i", 0.3722, 0, 0.6222], ["Mn", "2a", 0, 0, 0], ["Mn", "4e", 0.25, 0.25, 0], ["Ru", "2c", 0, 0, 0.5]], "relaxed_in": "r²SCAN", "starting_structure": "a calculated one from the Alexandria database", "slab": {"atoms": 18, "thickness_A": 12.7, "surface_cell": {"a": 5.03, "b": 5.22, "gamma": 118.5}}}, "ground_state": {"method": "r²SCAN", "program": "dft", "energy_above_hull_meV_per_atom": 3, "magnetic_order": "ferrimagnetic"}, "notes_on_the_results": {"notes": ["Another cut of this face gives 1.87 J/m²."]}, "run_times": {"this_property": ["The learned potential PET-OMat, first guess at the structure, which DFT may not use (6 atoms): 10 s on 4 vCPUs (AMD EPYC).", "The learned potential PET-OMat, screening and relaxations of candidate slabs, 4 runs (at most 96 atoms): from 38 s (1 face) to 2.7 min (12 faces) on 16 vCPUs (AMD EPYC), summing to 4.8 min.", "r²SCAN relaxation in a fixed cell, 6 runs (spin-polarised, cell with vacuum): from 78 s (18 atoms, 64 k-points, 5 steps) to 4.4 min (36 atoms, 32 k-points, 6 steps) on 16 vCPUs (Intel Xeon), summing to 16 min.", "r²SCAN single point, 12 runs (spin-polarised): from 20 s (6 atoms, 1,815 k-points) to 5.0 min (36 atoms, 66 k-points, cell with vacuum) on 16 vCPUs, summing to 24 min.", "Together these used 12 vCPU-hours.", "These runs were for 6 cuts of its faces together."]}}